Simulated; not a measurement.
{"formula": "MgAu6Sb", "space_group": "P4/mmm", "property": "orbital make-up of the electronic states", "method": {"name": "r²SCAN, with Löwdin's projections of the states", "program": "our DFT code", "known_error": "In our tests on 61 crystals, our DFT code and VASP agreed within 0.05 eV on a centre and 1 point on a share nine times in ten, but another choice of orbitals often changes a share by 10 to 60% of itself, and typically moves a centre by 0.1 eV, or by 0.3 for an early metal's d and 0.7 for a metal's p."}, "notes": ["Our DFT code projects the states on free atoms' orbitals, made orthogonal by Löwdin's method, and our own script averages over energy, so counts and shares are approximate.", "A shell's centre is the mean energy of the middle 80% of its filled states, over all its element's atoms, and its marks are the means around their 10% and 90% points. Its count includes its share of the bonds, so a formally empty shell has one too.", "Energies are from the Fermi level, and states are counted down to −12 eV, or −17 for Sb 5s and Sb 5p. A shell may have gaps between its marks, so its centre is a mean and needn't be a level. Weight in a distant band can pull a mark far out, and the centre too.", "Densities of states are of both spins, and are converged to about 5%, except beside narrow peaks and in dips. Those at the Fermi level are averaged over about 0.1 eV, so beside a steep edge they take in its tail.", "These states are calculated without spin–orbit coupling, which would split Au 5d and Sb 5p."], "caution": "Some of these results are doubtful; see the notes after them.", "structure": {"cell": {"a": 4.096, "c": 8.808}, "sites": [["Mg", "1a", 0, 0, 0], ["Au", "1c", 0.5, 0.5, 0], ["Au", "1d", 0.5, 0.5, 0.5], ["Au", "4i", 0, 0.5, 0.2313], ["Sb", "1b", 0, 0, 0.5]], "relaxed_in": "r²SCAN", "starting_structure": "a calculated one from the Alexandria database"}, "values": {"filled_shells": {"Au 5d": {"electrons_per_atom": 9.8, "centre_eV": -4.54, "lower_mark_eV": -6.3, "upper_mark_eV": -2.8}, "Sb 5s": {"electrons_per_atom": 1.9, "centre_eV": -9.3, "lower_mark_eV": -11.4, "upper_mark_eV": -2.6}, "Sb 5p": {"electrons_per_atom": 3.6, "centre_eV": -3.79, "lower_mark_eV": -7.1, "upper_mark_eV": -0.5}}, "states_at_the_fermi_level_per_eV_per_atom": 0.34, "mean_states_per_eV_per_atom_in_ranges_from_the_fermi_level": {"−1.5 to 0 eV": 0.39, "−0.3 to 0 eV": 0.31, "0 to 0.3 eV": 0.28, "0 to 1.5 eV": 0.27}, "shares_at_the_fermi_level_percent": {"Sb 5p": 25, "Au 5d": 22, "Sb 5s": 2, "the rest": 51}, "states_at_the_fermi_level_per_eV_per_atom_of_its_element": {"Au 5d": 0.1, "Sb 5s": 0.051, "Sb 5p": 0.69}}, "ground_state": {"method": "r²SCAN", "program": "our DFT code", "energy_above_hull_meV_per_atom": 82, "magnetic_order": "none"}, "notes_on_the_results": {"notes": ["Within 1.5 eV of the Fermi level the density of states, per eV and atom and averaged over about 0.1 eV, is highest (0.53) at −1.15 eV. It stays above half of that from −1.48 to +0.23 eV. Within 1.5 eV of the Fermi level it is lowest (0.23) at the lower end of that range.", "The rest of the states lies in shells that aren't named, such as most elements' outer s, or in no orbital, as between the atoms. At the Fermi level it is so large that the named shells are a poor description. Most metals' empty p shells aren't projected on, so their neighbours' counts and shares take in part of that weight."]}, "run_times": {"this_property": ["Our DFT code, r²SCAN single point with density of states (8 atoms, 324 k-points, 2,048-point k-mesh for the density of states): 19 s on 16 vCPUs (AMD EPYC)."]}}